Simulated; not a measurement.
{"formula": "Cd4As2Br3", "space_group": "Pa-3", "property": "relaxed structure and ground state", "method": {"name": "r²SCANh", "program": "dft", "in_general": "The crystal is relaxed with density functional theory in a plane-wave PAW code, using r²SCANh, a hybrid of r²SCAN with a tenth of exact exchange, with spin. DFT starts from a learned potential's guess (PET-MAD or PET-OMat) where that lies near the starting structure, and from the starting structure too where the guess goes far. A few collinear magnetic orders are tried wherever a moment survives, and the relaxation keeps the starting symmetry unless such an order lowers it. All this is at 0 K, for perfectly ordered crystals, without zero-point energy, spin–orbit coupling, a Hubbard U or long-range dispersion forces. Here r²SCAN relaxes each crystal first and searches its magnetic orders. r²SCANh then relaxes it again on a coarser k-mesh, and its energy is corrected to the usual mesh by the change that r²SCAN shows between the two. That leaves an error of about 2 meV per atom in an insulator, and up to 20 in a metal. Where both functionals give a crystal no moments and a gap of over 0.15 eV, and r²SCAN shows that the coarser mesh displaces its structure, that is corrected in the same way."}, "structure": {"cell": {"a": 12.75}, "sites": [["Cd", "8c", 0.2224, 0.2224, 0.2224], ["Cd", "24d", 0.0112, 0.7497, 0.4699], ["As", "8c", 0.1064, 0.1064, 0.1064], ["As", "8c", 0.4458, 0.4458, 0.4458], ["Br", "24d", 0.0701, 0.7298, 0.6831]], "relaxed_in": "r²SCANh", "starting_structure": "a measured one from the Crystallography Open Database", "before_relaxation": {"space_group": "Pa-3", "cell": {"a": 12.625}, "sites": [["Cd", "8c", 0.2197, 0.2197, 0.2197], ["Cd", "24d", 0.0124, 0.7491, 0.4737], ["As", "8c", 0.1024, 0.1024, 0.1024], ["As", "8c", 0.4452, 0.4452, 0.4452], ["Br", "24d", 0.0683, 0.738, 0.6875]]}}, "values": {"volume_Å3_per_atom": 28.79, "density_g_per_cm3": 5.38, "formation_energy_eV_per_atom": -0.672, "band_gap_eV": 1.97, "least_direct_gap_eV": 1.97, "magnetic_order": "none"}, "measured": ["Measured at 150 K: a = 12.625 Å (Kars et al., Acta Crystallographica E, 2014; COD 2239407). The relaxed volume is 3.0% larger. In the measured cell, the relaxed fractional coordinates put every atom within 0.12 Å of its measured place."], "notes_on_the_results": {"notes": ["Relaxed Cd₄As₂Br₃: space group Pa-3, 72 atoms in the primitive cell, 28.79 Å³ per atom, 5.38 g/cm³", "Neighbours: Cd1 has 1 As at 2.56 Å and 3 Br at 2.76 Å [CdAsBr₃, with angles of 90 and 125°]. Cd2 has 2 As at 2.56 and 2.58 Å and 2 Br at 2.83 and 2.96 Å [CdAs₂Br₂, with angles of 84 to 141°]. As1 has 4 Cd at 2.56 Å. As2 has 1 As at 2.39 Å and 3 Cd at 2.58 Å. Br has 3 Cd (1 at 2.76, 1 at 2.83 and 1 at 2.96 Å). The shortest Cd–Cd distance is 3.87 Å.", "Formation energy: −0.672 eV per atom, from hcp Cd (space group P6_3/mmc), grey As (space group R-3m) and solid Br₂ (space group Cmce).", "Magnetism: no moments.", "r²SCAN had relaxed the crystal to 28.75 Å³ per atom.", "Band gap (r²SCANh): 1.97 eV, direct, at Γ. On this structure r²SCAN's gap is 1.47 eV, and direct."]}, "run_times": {"this_calculation": ["The learned potential PET-MAD, first guess at the structure, which DFT may not use (72 atoms): 17 s on 4 vCPUs (AMD EPYC).", "r²SCAN single point, 3 runs (72 atoms): from 33 s (4 k-points, spin-polarised) to 94 s (16 k-points) on 16 vCPUs (Intel Xeon), summing to 2.7 min.", "r²SCAN single point (72 atoms, 1 k-point): 22 s on 4 vCPUs (Intel Xeon).", "r²SCAN relaxation (72 atoms, 4 k-points, 4 steps): 50 s on 16 vCPUs (Intel Xeon).", "r²SCANh relaxation (72 atoms, 1 k-point, 4 steps): 59 s on 32 vCPUs (AMD EPYC).", "r²SCAN single point with band energies, 2 runs (72 atoms, 4 k-points): 33 s (bands at 6 k-points) and 40 s (bands at 2 k-points) on 16 vCPUs.", "r²SCANh single point (72 atoms, 4 k-points): 97 s on 32 vCPUs (Intel Xeon).", "Together these used 2.7 vCPU-hours."]}}